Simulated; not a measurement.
{"formula": "Cs6AuH3F2", "space_group": "C2/m", "property": "effective masses", "method": {"name": "r²SCAN+rVV10 without spin–orbit coupling or phonons, as the bare bands' conductivity masses, averaged over each edge's carriers at 300 K", "program": "The DFT code and BoltzTraP2 26.3.1", "known_error": "In our tests against HSE06 with spin–orbit coupling, r²SCAN's mean masses were 8% off for the electrons of 12 semiconductors and 13% off for the holes of nine, which were mostly too light."}, "notes": ["A carrier's mass is the harmonic mean over directions.", "The distance to the next band is the least at one k-point, among the states within 0.1 eV of the edge.", "Spin–orbit coupling on its heavy atoms can change the masses markedly.", "Coordinates of k are in the reciprocal axes of the conventional cell.", "The remaining notes are on the crystal's structure and ground state.", "In our tests on compounds of Rh, Ir, Pd, Pt or Au with oxygen or a halogen, the gap in r²SCAN+rVV10 was typically 30 to 50% narrower than HSE06's, which may itself be too wide."], "structure": {"cell": {"a": 19.455, "b": 4.409, "c": 9.063, "beta": 103.06}, "sites": [["Cs", "4i", 0.1699, 0, 0.573], ["Cs", "4i", 0.1777, 0, 0.1077], ["Cs", "4i", 0.5088, 0, 0.2873], ["Au", "2a", 0, 0, 0], ["H", "2c", 0, 0, 0.5], ["H", "4i", 0.3374, 0, 0.173], ["F", "4i", 0.3276, 0, 0.6556]], "relaxed_in": "r²SCAN+rVV10", "starting_structure": "a calculated one from the Alexandria database"}, "values": {"electron_mass_mₑ": 0.53, "electron_masses_by_direction_mₑ": {"along b": 0.27, "along c": 0.54, "normal to the bc plane": 7.9}, "electron_density_of_states_mass_mₑ": 1.1, "effective_density_of_conduction_states_at_300_K_per_cm3": 2.9e+19, "conduction_bottom_at": "zone-boundary point k = (0.5, 0.5, 0)", "distance_to_the_next_conduction_band_eV": 0.61, "hole_mass_mₑ": 1.1, "hole_masses_by_direction_mₑ": {"along b": 0.66, "along c": 0.93, "normal to the bc plane": 6.0}, "hole_density_of_states_mass_mₑ": 1.8, "effective_density_of_valence_states_at_300_K_per_cm3": 6e+19, "valence_top_at": "near k = (0.07, 0.49, 0.01)", "distance_to_the_next_valence_band_eV": 0.16}, "ground_state": {"method": "r²SCAN+rVV10", "program": "dft", "energy_above_hull_meV_per_atom": 54, "magnetic_order": "none"}, "run_times": {"this_property": ["r²SCAN+rVV10 single point with band energies, 6 runs (12 atoms, 24 k-points): from 7 s (bands at 50 k-points) to 25 s (bands at 320 k-points) on 16 vCPUs, summing to 85 s.", "r²SCAN+rVV10 single point with band energies (12 atoms, 24 k-points, bands at 1 k-point): 9 s on 4 vCPUs (Intel Xeon).", "BoltzTraP2, band interpolation and Boltzmann transport (12 atoms, 4 bands, 730 irreducible k-points): 24 s on 4 vCPUs (AMD EPYC).", "Together these used 25 vCPU-minutes."]}}